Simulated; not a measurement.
{"property": "capture of carriers at a defect's level", "host": "hafnon, HfSiO₄", "formula": "HfSiO4", "space_group": "I4_1/amd", "defect": "P on a site of Si", "symbol": "P_Si", "level": "(+1/0)", "series": ["Capture at the levels of P_Si in hafnon, HfSiO₄", "Capture at the (+1/0) level of P_Si in hafnon, HfSiO₄, alone and with a neighbouring defect", "Capture at the (+1/0) level of defects on a site of Si in hafnon, HfSiO₄", "Capture at the (+1/0) level of P on a cation's site, in several hosts"], "method": "Every value is calculated by DFT, and not measured, in our plane-wave PAW DFT code. Each is under its method's name: the screened hybrid HSE06; DD-r²SCAN, which is r²SCAN with a share of 1/ε∞ = 0.269 of unscreened exact exchange; the middle-range hybrid HISS; or plain r²SCAN, whose gap is too narrow. The cell has 180 sites, on r²SCAN's lattice, with one mean-value k-point and smooth cutoffs centred on 510 eV (HSE06 and HISS) and 540 eV (DD-r²SCAN and r²SCAN). Each charge's start came from a search of many sites, shapes and spins in r²SCAN and HSE06, on an earlier build. HSE06 relaxed those starts. To find two states that a downhill path joins, one charge's structure is then given the other charge and relaxed. Each method relaxed both states at those spins, and followed each along the line through the minima, with closed shells kept unpolarised. Lower electronic states were searched for at both minima's structures, and not at the other points. The points take a looser SCF tolerance than the default, which moved a test's energy by under 0.2 meV. Where the carrier leaves its orbital on the defect, the difference of the two curves is extended as a straight line. Levels have Kumagai and Oba's correction (Phys. Rev. B 89, 195205), and count from that method's own band edges. The ions beyond the cell are added, as a second vibration that a point charge displaces, to the relaxation energies, Huang–Rhys factors, light, barriers and cross-sections. Cross-sections follow Alkauskas, Yan and Van de Walle (Phys. Rev. B 90, 075202), on each method's anharmonic curves. All take HSE06's electron–phonon coupling with the bands within 26 meV of the edge, uncorrected for the cell's charge, and a point charge's Sommerfeld factor at HSE06's harmonic mean mass. That analysis is by our own code. There is no spin–orbit coupling, dispersion term, vibrational entropy or narrowing of the gap by vibrations.", "lab_check": {"result": "This kind missed most of the marks that were set before it was compared with measurements. Only its levels passed. The figures are HSE06's, mostly for Si, Ge and GaN, and no gate oxide or silicon nitride was checked.", "levels": "Passed in HSE06 and DD-r²SCAN, and missed in the other two. 55 of 57 were found, and missed by 0.13 eV on average (10% of the gap), and by up to 0.67. DD-r²SCAN's missed by 0.13, HISS's by 0.18 and r²SCAN's by 0.28. Differences within a host missed by 0.14 eV, which is 90% of their mean size, though those over 0.2 eV had the right sign in 93% of pairs. The only three in oxides (Ga₂O₃ and ZnO) were all about 0.4 eV too shallow (34 to 71% of their depth). HSE06's gaps of GaN and AlN are 8% too narrow, and the other hybrids' 5 to 16% too wide. Oxides' gaps may be further off.", "relaxation_energies": "Missed. 20 were too large by 0.17 eV on average (53% of the measured mean), as an offset and not a factor, and the other hybrids' were larger still. In GaN about 0.07 eV of that comes from how the measured ones are defined. Changes within a host were good to 28%, and those over 0.1 eV had the right sign in 96% of pairs. Ten phonon energies were 37% too low, largely as they leave out the ions beyond the cell.", "light": "Missed. All 16 energies were too low, by 0.45 eV on average (17%; DD-r²SCAN's missed by 12% and HISS's by 11%) and by up to 1.3 in ZnO, though changes over 0.2 eV within a host all had the right sign. Ten widths in GaN were within 11% on average, but their order was unreliable.", "cross_sections": "Missed badly. 30 of 44 got a value. The 16 that release under three times their relaxation energy were off by a median factor of 10, and by up to 10⁵. The other 14 were off by a median factor of about 6,000, and by up to 10¹⁰ or more, nearly all too low, as were all 7 at attractive centres.", "barriers": "Missed. The cross-sections' own had a value for only 11, which missed by 0.02 eV on average, or as much as their size. Of the 16 classical barriers on the curves, 8 were under 0.1 eV, and the rest were 0.12 to 2.3 eV. So a high barrier or a small cross-section here doesn't show that the real capture is slow."}, "known_error": "A random sample, of 69 levels of 25 defects, was repeated in HSE06 in a cell about twice as large, at one k-point. In gaps over 2 eV the levels moved by 0.3% of the gap on average, the relaxation energies by 1.5% of their mean and the barriers by 5% of theirs. In narrower gaps those were 1.3%, 7% and 27%, the last mostly in a few cases. Cross-sections typically moved under twofold, but at worst by over 10⁵ (in Ge). By the later, fuller set of those repeats, about one in nine distances between the minima, and one in seven Huang–Rhys factors, moved by 10% or more. Searching 26 crossings in all coordinates changed their barriers by about 20% of their mean, and lowered 5 by over 0.1 eV. In a small cell, VASP's HSE06 repeated 172 sums of the two relaxation energies to 0.3% of their mean in the wider gaps, and to 0.5% in the narrower. In one more it ended in another electronic state, and was 55% higher. A barrier that rests on an extended curve is rough. Searching 61 defects again, with three times the random moves, found a lower state at 7 of their 183 stable charges (4%).", "definitions": "Q is the mass-weighted distance along the straight line from the higher charge's minimum (x = 0) to the lower's (x = 1). A charge's relaxation energy is its energy at the other's structure above its own minimum. Its phonon energy is from the cell's curvature along Q about that minimum, and its Huang–Rhys factor counts the phonons in its relaxation. A barrier on the curves is the least classical energy at which the two states meet, with the carrier at its band's edge. Tunnelling or a crossing off the line can make a real activation energy far lower, and a repulsive centre's field adds to it. Marcus's is (released − λ)²/4λ, for the mean relaxation energy λ, where the two are within twofold. A capture is inverted if it releases more than the final charge's relaxation energy. Light's energies are vertical ones, between the level and that band's edge. They're given where they lie in the gap and both charges keep the carrier on the defect, and don't show that it glows. A width is at half height, for a Gaussian. It takes one vibration along the line for all those in the cell, and so is narrower than they would give wherever soft and stiff ones both take part. A cross-section is for direct capture by many phonons alone, into one final structure, and is the coefficient over √(3kT/m), with the density-of-states mass. It leaves out capture through excited or hydrogen-like states, other vibrations, Auger capture and light, so a real one can be far larger. The carrier is taken to be in its band, though many oxides trap holes by themselves. A host's atom between the sites, with an empty site beside it, has sometimes just swung aside by about 1 Å, with its bonds whole. A small v is a vacancy.", "notes_with_values_in_HSE06_unless_they_name_another_method": ["Some of these results are doubtful; see the notes after them."], "band_gap_eV": {"HSE06": 7.24, "DD-r²SCAN": 8.59, "HISS": 8.21, "r²SCAN": 5.99}, "level_above_valence_band_eV": {"HSE06": 6.68, "DD-r²SCAN": 7.52, "HISS": 7.54, "r²SCAN": 5.7}, "distance_between_the_minima_u½Å": {"HSE06": 3.56, "DD-r²SCAN": 3.55, "HISS": 3.56, "r²SCAN": 3.53}, "longest_move_of_an_atom_Å": {"HSE06": 0.38, "DD-r²SCAN": 0.38, "HISS": 0.38, "r²SCAN": 0.38}, "part_of_each_relaxation_energy_from_ions_beyond_the_cell_eV": 0.31, "states": [{"charge": 1, "net_spin_μB": 0, "structure_in_HSE06": "One P lies on a 4-fold site of Si, with 4 O at 1.53 Å.", "relaxation_energy_eV": {"HSE06": 3.15, "DD-r²SCAN": 3.31, "HISS": 3.39, "r²SCAN": 2.99}, "phonon_energy_meV": {"HSE06": 45, "DD-r²SCAN": 47, "HISS": 47, "r²SCAN": 45}, "Huang_Rhys_factor": {"HSE06": 66.0, "DD-r²SCAN": 67.0, "HISS": 69.0, "r²SCAN": 63.0}}, {"charge": 0, "net_spin_μB": 1, "structure_in_HSE06": "One P lies on a 4-fold site of Si, with 4 O at 1.60 to 1.67 Å.", "relaxation_is_a_rough_one_from_an_extended_curve_in": "HSE06, DD-r²SCAN, HISS and r²SCAN", "relaxation_energy_eV": {"HSE06": 2.99, "DD-r²SCAN": 3.27, "HISS": 3.39, "r²SCAN": 2.67}, "phonon_energy_meV": {"HSE06": 45, "DD-r²SCAN": 48, "HISS": 48, "r²SCAN": 43}, "Huang_Rhys_factor": {"HSE06": 63.0, "DD-r²SCAN": 65.0, "HISS": 67.0, "r²SCAN": 59.0}}], "electron_capture": {"reaction": "P_Si(+1) + e⁻ → P_Si(0)", "centre": "attractive", "energy_released_eV": {"HSE06": 0.56, "DD-r²SCAN": 1.07, "HISS": 0.67, "r²SCAN": 0.29}, "barrier_rests_on_an_extended_curve_in": "HSE06, DD-r²SCAN, HISS and r²SCAN", "Marcus's_barrier_eV": {"HSE06": 0.51, "DD-r²SCAN": 0.37, "HISS": 0.55, "r²SCAN": 0.57}, "absorbed_light_that_frees_the_carrier_eV": {"HSE06": 3.71, "DD-r²SCAN": 4.38, "HISS": 4.06, "r²SCAN": 3.28}, "doubts_on_the_cross_section": "An attractive centre often captures much faster through its hydrogen-like states.", "direct_multiphonon_cross_section_at_300_K_cm²": {"HSE06": 2.6e-20, "DD-r²SCAN": 4.4e-18, "HISS": 5.3e-21, "r²SCAN": 3.9e-21}, "its_range_among_the_hybrids_in_decades": 2.9, "in_HSE06": {"coupling_eV_per_u½Å": 0.063, "coupling_taken_at": "P_Si(0)", "Sommerfeld_factor_at_300_K": 23.0, "coefficient_at_300_K_cm³_per_s": 1.2e-13, "cross_section_cm²": {"150 K": 2.5e-24, "450 K": 2.9e-18}, "its_activation_energy_near_300_K_eV": 0.34}}, "hole_capture": {"reaction": "P_Si(0) + h⁺ → P_Si(+1)", "centre": "neutral", "energy_released_eV": {"HSE06": 6.68, "DD-r²SCAN": 7.52, "HISS": 7.54, "r²SCAN": 5.7}, "barrier_on_the_curves_eV": {"DD-r²SCAN": "over 2.5"}, "Marcus's_barrier_eV": {"HSE06": 1.06, "DD-r²SCAN": 1.36, "HISS": 1.27, "r²SCAN": 0.73}, "emitted_light_eV": {"HSE06": 3.53, "DD-r²SCAN": 4.2, "HISS": 4.15, "r²SCAN": 2.71}, "its_width_at_0_K_eV": {"HSE06": 0.86, "DD-r²SCAN": 0.88, "HISS": 0.9, "r²SCAN": 0.83}, "doubts_on_the_cross_section": "The coupling along the line is very weak, as it is where symmetry forbids it, so other vibrations, or a band just past the edge, may carry the capture.", "direct_multiphonon_cross_section_at_300_K_cm²": {"HSE06": "under 1e-24", "DD-r²SCAN": "under 1e-24", "HISS": "under 1e-24", "r²SCAN": "under 1e-24"}, "in_HSE06": {"coupling_eV_per_u½Å": 0.0027, "coupling_taken_at": "P_Si(0)", "Sommerfeld_factor_at_300_K": 1.0}}, "agreement_between_methods": {"the_level_lies": {"in the gap's upper half": "HSE06, DD-r²SCAN, HISS and r²SCAN"}, "the_lower_barrier_on_the_curves_is": {"the electron's": "HSE06, DD-r²SCAN, HISS and r²SCAN"}, "the_electron's_capture_is": {"not inverted": "HSE06, DD-r²SCAN, HISS and r²SCAN"}, "the_hole's_capture_is": {"inverted": "HSE06, DD-r²SCAN, HISS and r²SCAN"}, "range_of_λ_among_the_hybrids_as_percent_of_its_mean": 10}, "atoms_in_HSE06": {"orbital_that_takes_the_carrier": "By Löwdin's projections at x = 0.75 and one k-point, which can make like atoms differ, it has 45% on P1 (mostly p), 13% on O2 (mostly p) and 13% on O4 (mostly p), and 1% on the half of the atoms that is furthest from the defect.", "columns": "atom | place at x = 0, in Å from the defect's middle | move to x = 1, in Å | moments at x = 0 and 1, in μB | Bader charges likewise", "nearest_atoms": ["P1 | 0.00 0.00 0.00 | 0.15 -0.15 0.00 | 0.00 0.44 | 3.89 3.06", "O1 | -1.17 0.00 -0.99 | 0.08 -0.06 -0.01 | 0.00 0.03 | -1.54 -1.51", "O2 | 0.00 -1.17 0.99 | -0.31 -0.04 0.22 | 0.00 0.17 | -1.54 -1.44", "O3 | 0.00 1.17 0.99 | 0.06 -0.08 0.01 | 0.00 0.03 | -1.54 -1.51", "O4 | 1.17 0.00 -0.99 | 0.04 0.31 -0.22 | 0.00 0.17 | -1.54 -1.44", "Hf1 | 0.00 0.00 3.03 | -0.03 -0.03 -0.03 | 0.00 0.02 | 2.85 2.84", "Hf2 | 0.00 0.00 -3.03 | 0.03 0.03 0.03 | 0.00 0.02 | 2.85 2.84", "Hf3 | 0.00 3.34 1.47 | 0.01 -0.07 -0.01 | 0.00 0.01 | 2.85 2.85", "Hf4 | 0.00 -3.34 1.47 | -0.02 0.04 0.04 | 0.00 0.02 | 2.85 2.84", "Hf5 | 3.34 0.00 -1.47 | -0.04 0.02 -0.04 | 0.00 0.02 | 2.85 2.84", "Hf6 | -3.34 0.00 -1.47 | 0.07 -0.01 0.01 | 0.00 0.01 | 2.85 2.85"]}, "curves_in_HSE06": {"columns": "x | Q in u½Å | the cell's energy in eV above its own minimum, of P_Si(+1) | of P_Si(0). Brackets mark a point that the curve leaves out, as one charge's electrons are changing their state there or before it, and a dash one that wasn't obtained.", "points": ["-0.86 | -3.05 | 2.627 | –", "-0.64 | -2.29 | 1.419 | –", "-0.43 | -1.53 | 0.612 | (1.008)", "-0.22 | -0.77 | 0.148 | (0.534)", "0.00 | 0.00 | 0.000 | (0.351)", "0.25 | 0.89 | 0.191 | (0.438)", "0.50 | 1.78 | 0.747 | (0.500)", "0.75 | 2.67 | 1.645 | 0.180", "1.00 | 3.56 | 2.845 | 0.000", "1.23 | 4.38 | 4.174 | 0.176", "1.43 | 5.07 | 5.418 | 0.595", "1.66 | 5.90 | 6.991 | 1.380", "1.92 | 6.82 | 8.812 | 2.564"]}, "host_crystal": {"primitive_cell_Å": ["3.2906 3.2906 2.9854", "-3.2906 -3.2906 2.9854", "3.2906 -3.2906 -2.9854"], "supercell_matrix": [[3, 1, 1], [-1, 0, 2], [-2, -3, -2]], "nearest_image_Å": 13.7, "means_over_directions_in_r²SCAN": {"optical_permittivity": 3.72, "static_permittivity": 11.6, "mean_longitudinal_optical_phonon_meV": 95}, "masses_of_one_band_and_valley_in_HSE06": {"electron": {"density_of_states": 6.1, "harmonic_mean": 2.6}, "hole": {"density_of_states": 3.6, "harmonic_mean": 2.3}}}, "notes_on_the_results": {"notes_with_values_in_HSE06_unless_they_name_another_method": ["P_Si(0) is never the lowest charge (a negative U), by at least 0.95 eV: +1 and -1 are equal at 5.73 eV from the valence band's edge.", "In HSE06, DD-r²SCAN, HISS and r²SCAN the carrier changes its orbital on the defect between the minima. The curves keep to one orbital, so barriers beyond that change are less sure."]}, "run_times": ["HSE06 relaxation and search for lower electronic states in our DFT code, 3 runs (180 atoms): 29 to 31 s each on one H100.", "HSE06 in our DFT code: both charges' relaxations, the points of both curves, and the searches for lower electronic states (180 atoms): 271 s on one H100.", "HSE06 relaxation of the perfect supercell, and band edges in the primitive cell, in our DFT code (180 atoms): 23 s on one H200.", "HSE06 electron–phonon couplings with the band edges in our DFT code (180 atoms): 266 s on one H100.", "DD-r²SCAN in our DFT code: both charges' relaxations, the points of both curves, and the searches for lower electronic states (180 atoms): 485 s on one H100.", "DD-r²SCAN relaxation of the perfect supercell, and band edges in the primitive cell, in our DFT code (180 atoms): 21 s on one H200.", "HISS in our DFT code: both charges' relaxations, the points of both curves, and the searches for lower electronic states (180 atoms): 437 s on one H100.", "HISS relaxation of the perfect supercell, and band edges in the primitive cell, in our DFT code (180 atoms): 57 s on one H200.", "r²SCAN in our DFT code: both charges' relaxations, the points of both curves, and the searches for lower electronic states (180 atoms): 1,060 s on 32 vCPUs (Intel Xeon).", "r²SCAN relaxation of the perfect supercell, and band edges in the primitive cell, in our DFT code (180 atoms): 29 s on 32 vCPUs (AMD EPYC)."]}